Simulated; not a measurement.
{"formula": "BaPtAg2In4", "space_group": "R-3m", "property": "Bader charges", "method": {"name": "r²SCAN, with Bader's analysis of the density", "program": "our DFT code", "known_error": "In our tests on over 100 crystals, our DFT code's and VASP's mean charges of an element differed by 0.01 e in the median, and by about 0.3 e at most, in perchlorates, where our DFT code's match a calculation with all the electrons."}, "notes": ["Sites are numbered by element in the order of the structure's list, and are given only where an element's atoms differ by 0.05 e or more.", "A Bader charge is not an oxidation state: in a salt it's usually smaller, and in an alloy it also counts how the atoms share the space.", "Our own script averages the atoms' charges, and gives any maximum of the density on a bond between two like atoms of a non-metal or metalloid to those atoms.", "Electrons between the atoms, as in an electride, count as an atom's unless the density has a maximum there.", "The values leave out spin–orbit coupling."], "structure": {"cell": {"a": 4.679, "c": 31.221}, "sites": [["Ba", "3a", 0, 0, 0], ["Pt", "3b", 0, 0, 0.5], ["Ag", "6c", 0, 0, 0.2383], ["In", "6c", 0, 0, 0.136], ["In", "6c", 0, 0, 0.4082]], "relaxed_in": "r²SCAN", "starting_structure": "a calculated one from the Alexandria database"}, "values": {"mean_charges_e": {"Ba": 1.25, "Pt": -1.17, "Ag": -0.46, "In": 0.21}, "charges_of_unlike_sites_e": {"In1": 0.51, "In2": -0.09}, "mean_basin_volumes_Å3": {"Ba": 30.7, "Pt": 23.6, "Ag": 23.9, "In": 23.8}}, "ground_state": {"method": "r²SCAN", "program": "our DFT code", "energy_above_hull_meV_per_atom": 118, "magnetic_order": "none"}, "run_times": {"this_property": ["Our DFT code, r²SCAN single point with Bader charges (8 atoms, 578 k-points): 33 s on 4 vCPUs (Intel Xeon)."]}}